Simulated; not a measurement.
{"material": "amorphous Hf₆₃Ti₂₇Si₁₀ oxide", "family": "amorphous high-κ oxides", "design": {"base": "Hf", "second": "Ti", "second_percent": 27, "third": "Si", "third_percent": 10, "fourth": null, "fourth_percent": 0, "nitrogen": 0}, "nominal_atomic_percent": {"Hf": 21.0, "O": 66.67, "Si": 3.33, "Ti": 9.0}, "method": "One cell of this glass, which learned potentials quenched from the melt and DFT then relaxed. One cell's values scatter about the glass's. Springs kept the hot anions from pairing. So fast a quench leaves more disorder than a real glass has, and the composition may really crystallise or unmix. VASP then calculated the cells in r²SCAN+rVV10 at one k-point, without spin. A cell counts as relaxed if no force is over 0.15 eV/Å. A learned potential proposes how the ions follow a strain or a field, and directions in which it slides are pinned. That can leave one cell's modulus a fifth too high. The moduli are Voigt's averages, an upper bound. Neighbours are counted within 1.32 times the cation's usual distance to its three nearest anions, and their means are over the cations. The mean bond length averages each kind of bond's median. The formation energy is from the elements' crystals and molecules, whose runs had their own cutoff and k-meshes, with no correction. The electrons' responses are plain r²SCAN's. The spectrum is of independent electrons on a finer mesh, with the empty bands raised by HSE06's shift. Tauc's line is fitted where α is 30,000 to 200,000 per cm, and no gap is given where it ends well below the cells' lowest transitions. The index is at 633 nm, from ε∞ in a finite field, with that spectrum's dispersion.", "check_against_measurements": {"summary": "Against measurements on dense films and bulk glasses of oxides and oxynitrides, this method's mean error, and its root-mean-square error in a change, were: density 1% low and 5% (45 cases); Young's modulus 18% low and 21% (29 cases); index 1% high and 3% (34 cases); dielectric constant κ 3% low and 37% (76 cases); Tauc gap 13% low and 23% (31 cases, and 1 with no value). Over amorphous materials of all sorts, they were 1% high and 2% for 50 bond lengths, and 1% high and 13% for 53 coordination numbers. No formation energy or thermal conductivity was compared.", "properties": {"density": {"bar": "met", "least_change_taken_as_resolved": "12%"}, "Young's modulus": {"bar": "missed, with an error in a change of 21% (23% among films), against a bar of 11% and 64% for predicting no change", "least_change_taken_as_resolved": "26%"}, "refractive index": {"bar": "missed, with an error in a change of 4.1% among films, against a bar of 3.5% and 19% for predicting no change", "least_change_taken_as_resolved": "7%"}, "dielectric constant κ": {"bar": "missed, with an error in a change of 37% (45% among films), against a bar of 15% and 90% for predicting no change", "least_change_taken_as_resolved": "57%"}, "Tauc gap": {"bar": "missed, with an error in a change of 23%, against a bar of 9% and 39% for predicting no change", "least_change_taken_as_resolved": "26%"}, "mean bond length": {"bar": "missed, with an error in a change of 2.7% among films, against a bar of 2% and 22% for predicting no change", "least_change_taken_as_resolved": "4%"}, "mean coordination number": {"bar": "missed, with an error in a change of 13% (15% among films), against a bar of 10% and 69% for predicting no change", "least_change_taken_as_resolved": "17%"}}}, "atoms_in_the_cell": {"Hf": 21, "O": 66, "Si": 3, "Ti": 9}, "density_g_per_cm3": 7.572, "youngs_modulus_gpa": 129.614, "mean_coordination": 6.152, "mean_bond_length_angstrom": 2.045, "formation_energy_ev_per_atom": -3.54, "static_dielectric_constant": 19.848, "refractive_index": 2.143, "tauc_gap_ev": 4.427, "bulk_modulus_gpa": 106.173, "shear_modulus_gpa": 49.985, "electronic_dielectric_constant": 4.426, "hse06_gap_between_levels_at_gamma_ev": 4.137, "failures": [], "structure_from_the_learned_potential": {"cubic_cell_side_angstrom": 10.547, "positions_angstrom": {"Hf": [[6.113, 4.52, 7.067], [7.876, 7.265, 1.501], [2.804, 7.828, 8.161], [2.577, 10.408, 6.072], [5.066, 6.05, 2.845], [5.334, 7.464, 6.115], [9.951, 10.34, 6.957], [2.614, 5.004, 6.483], [8.009, 5.461, 4.331], [8.949, 10.372, 0.04], [2.616, 7.838, 3.869], [3.619, 4.457, 9.958], [6.179, 10.294, 7.544], [7.678, 9.985, 4.436], [0.969, 1.912, 1.155], [4.505, 2.937, 2.183], [9.932, 4.713, 0.38], [0.821, 2.924, 8.463], [0.705, 2.318, 4.999], [6.659, 2.923, 10.173], [10.013, 5.634, 7.179]], "O": [[6.449, 9.08, 5.855], [8.512, 3.652, 3.784], [7.383, 2.888, 8.141], [6.832, 6.443, 7.386], [4.739, 1.712, 3.743], [0.797, 3.928, 3.869], [4.071, 4.377, 3.565], [0.758, 4.037, 6.5], [9.5, 9.445, 3.528], [8.194, 1.142, 3.545], [10.142, 9.648, 8.948], [1.325, 3.556, 10.363], [6.032, 9.903, 3.382], [9.625, 6.411, 5.277], [5.494, 8.46, 8.128], [0.68, 8.107, 4.376], [3.088, 6.476, 9.962], [1.386, 6.459, 7.431], [9.309, 5.976, 1.796], [0.551, 0.203, 5.376], [2.55, 9.872, 4.091], [7.065, 6.926, 10.212], [6.411, 2.756, 5.772], [2.485, 3.03, 2.068], [9.124, 8.891, 5.883], [9.334, 7.255, 8.341], [1.598, 8.514, 2.037], [1.219, 5.415, 1.6], [0.858, 1.299, 3.182], [8.145, 7.604, 3.79], [9.921, 1.961, 6.748], [7.899, 1.458, 0.264], [3.141, 6.632, 2.273], [10.521, 0.006, 1.333], [1.402, 8.422, 9.777], [2.302, 5.913, 4.685], [4.329, 3.918, 6.259], [4.032, 6.276, 7.302], [5.365, 4.297, 8.96], [0.052, 1.372, 9.71], [3.364, 9.835, 8.925], [3.467, 8.526, 6.271], [9.34, 8.281, 0.271], [2.631, 3.852, 8.259], [4.557, 0.624, 6.415], [6.142, 5.679, 5.128], [7.869, 0.55, 6.39], [4.6, 7.498, 4.221], [5.64, 1.005, 9.044], [8.323, 4.467, 6.331], [7.999, 4.258, 0.002], [4.644, 4.805, 1.134], [2.373, 0.761, 0.099], [2.583, 2.025, 5.451], [9.842, 2.973, 1.53], [0.34, 6.426, 10.168], [7.504, 9.452, 1.306], [9.938, 4.353, 8.73], [7.694, 9.6, 8.782], [4.909, 10.247, 0.986], [5.733, 7.794, 1.811], [1.345, 9.259, 7.345], [6.492, 2.847, 1.804], [6.963, 5.645, 2.568], [1.671, 1.084, 7.777], [4.394, 2.459, 0.116]], "Si": [[5.964, 9.404, 1.874], [9.627, 7.974, 4.58], [10.316, 7.883, 9.571]], "Ti": [[2.141, 4.719, 3.051], [1.448, 10.43, 9.215], [1.852, 7.013, 0.822], [4.211, 0.541, 10.117], [4.571, 2.206, 5.405], [8.205, 2.513, 2.421], [8.081, 2.533, 6.576], [0.689, 9.949, 3.106], [7.255, 7.699, 8.693]]}}, "structure_relaxed_by_dft": {"cubic_cell_side_angstrom": 10.527, "positions_angstrom": {"Hf": [[6.087, 4.515, 7.06], [7.874, 7.253, 1.503], [2.811, 7.808, 8.143], [2.567, 10.389, 6.062], [5.071, 6.017, 2.829], [5.326, 7.447, 6.09], [9.915, 10.308, 6.955], [2.607, 4.994, 6.472], [8.012, 5.434, 4.311], [8.924, 10.368, 0.039], [2.62, 7.815, 3.862], [3.583, 4.428, 9.949], [6.183, 10.295, 7.51], [7.659, 9.954, 4.413], [0.964, 1.901, 1.157], [4.487, 2.9, 2.185], [9.926, 4.712, 0.392], [0.8, 2.914, 8.438], [0.674, 2.317, 4.996], [6.636, 2.956, 10.158], [9.993, 5.626, 7.17]], "O": [[6.434, 9.068, 5.836], [8.531, 3.584, 3.854], [7.372, 2.888, 8.134], [6.82, 6.43, 7.384], [4.721, 1.691, 3.75], [0.804, 3.921, 3.859], [4.072, 4.349, 3.56], [0.742, 4.029, 6.48], [9.484, 9.418, 3.512], [8.171, 1.104, 3.458], [10.137, 9.629, 8.95], [1.321, 3.538, 10.343], [5.995, 9.877, 3.382], [9.61, 6.395, 5.262], [5.493, 8.467, 8.106], [0.692, 8.11, 4.399], [3.086, 6.455, 9.928], [1.389, 6.445, 7.425], [9.319, 5.971, 1.84], [0.529, 0.213, 5.372], [2.541, 9.859, 4.079], [7.058, 6.927, 10.184], [6.387, 2.753, 5.773], [2.474, 3.022, 2.055], [9.094, 8.866, 5.877], [9.333, 7.255, 8.315], [1.58, 8.488, 2.039], [1.238, 5.4, 1.58], [0.855, 1.3, 3.183], [8.118, 7.592, 3.783], [9.893, 1.959, 6.791], [7.878, 1.481, 0.222], [3.155, 6.626, 2.253], [10.495, 0.008, 1.332], [1.414, 8.409, 9.762], [2.306, 5.901, 4.673], [4.314, 3.911, 6.251], [4.035, 6.266, 7.274], [5.334, 4.277, 8.942], [0.041, 1.364, 9.693], [3.361, 9.815, 8.89], [3.456, 8.507, 6.25], [9.314, 8.269, 0.268], [2.611, 3.844, 8.236], [4.536, 0.62, 6.415], [6.149, 5.664, 5.121], [7.86, 0.565, 6.334], [4.597, 7.471, 4.204], [5.612, 1.007, 9.016], [8.304, 4.48, 6.335], [7.985, 4.281, 0.033], [4.644, 4.773, 1.131], [2.364, 0.762, 0.095], [2.557, 2.021, 5.434], [9.832, 2.977, 1.534], [0.339, 6.424, 10.159], [7.483, 9.451, 1.3], [9.925, 4.363, 8.73], [7.708, 9.622, 8.735], [4.873, 10.195, 0.978], [5.748, 7.761, 1.812], [1.336, 9.243, 7.332], [6.475, 2.832, 1.804], [6.974, 5.601, 2.557], [1.661, 1.078, 7.757], [4.376, 2.448, 0.114]], "Si": [[5.944, 9.378, 1.872], [9.613, 7.959, 4.573], [10.303, 7.88, 9.552]], "Ti": [[2.145, 4.706, 3.037], [1.447, 10.415, 9.195], [1.863, 7.014, 0.817], [4.201, 0.534, 10.083], [4.544, 2.201, 5.408], [8.191, 2.525, 2.412], [8.067, 2.556, 6.558], [0.698, 9.936, 3.118], [7.246, 7.699, 8.666]]}}, "run_times": ["melt and quench on the learned potential PET-MAD-S 1.6 (with VASP's single points, to correct its pressure), 6 runs (99 to 102 atoms): 7,643 to 8,958 s each on 4 vCPUs (AMD EPYC, Intel Xeon).", "r²SCAN+rVV10 relaxation in VASP, 6 runs (99 to 102 atoms): 485 to 2,100 s each on 16 vCPUs (AMD EPYC, Intel Xeon).", "r²SCAN response to a field in VASP, 4 runs (99 to 102 atoms): 884 to 2,368 s each on 16 vCPUs (AMD EPYC, Intel Xeon).", "r²SCAN+rVV10 force constants in VASP, 4 runs (99 to 102 atoms): 662 to 883 s each on 16 vCPUs (AMD EPYC, Intel Xeon).", "r²SCAN+rVV10 elastic constants in VASP, 6 runs (99 to 102 atoms): 850 to 2,751 s each on 16 vCPUs (AMD EPYC, Intel Xeon).", "HSE06 levels in VASP, 4 runs (99 to 102 atoms): 264 to 379 s each on 16 vCPUs (AMD EPYC).", "r²SCAN optical spectrum in VASP, 4 runs (99 to 102 atoms): 771 to 1,063 s each on 16 vCPUs (AMD EPYC)."]}